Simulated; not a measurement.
{"formula": "KHgCoCl5", "space_group": "C2/c", "property": "refractive index and optical absorption", "method": {"name": "r²SCAN+U+rVV10 by independent particles, moved to HSE06's gap, without excitons, local fields, phonons or spin–orbit coupling", "program": "dft", "known_error": "We have no test on magnets, and in our tests on 54 other crystals with direct gaps over 1.2 eV, it missed the refractive index measured below the gap by 3% on average."}, "notes": ["In a magnet one shift for all transitions is crude, and those within an ion's own shell, which colour many such crystals, are missing. If p, d or f levels of Hg form a band edge, spin–orbit coupling mixes them, which can brighten a weak or forbidden transition, though not one that parity forbids, and can shrink the spread between polarisations.", "The onsets share the error of HSE06's gap. In our tests on 44 magnetic insulators of 3d metals, HSE06 missed the measured gap, mostly an edge of absorption, by 0.7 eV on average, and was usually too wide.", "The remaining notes are on the crystal's structure and ground state.", "In our tests on five chlorides and bromides, the gap in r²SCAN with a U was up to 1.5 eV too narrow.", "r²SCAN+U+rVV10 can choose the wrong magnetic order, or give one to a crystal that really has none."], "values": {"refractive_index_at_long_wavelengths": 1.83, "electronic_permittivity": 3.34, "refractive_index_at_589_nm": 1.88, "refractive_index_at_589_nm_by_polarisation": {"perpendicular to the bc plane": 1.84, "along b": 1.88, "along c": 1.93}, "birefringence_at_long_wavelengths": 0.075, "birefringence_at_589_nm": 0.088, "abbe_number": 20, "onset_of_direct_absorption_at_1_per_μm_eV": 3.58, "onset_above_band_gap_eV": 0.43, "onset_of_direct_absorption_at_10_per_μm_eV": 3.92, "direct_absorption_at_589_nm_per_μm": 0, "efficiency_of_an_ideal_solar_cell_0.5_μm_thick_by_direct_absorption_percent": 1.0}, "structure": {"cell": {"a": 8.693, "b": 11.793, "c": 8.97, "beta": 111.66}, "sites": [["K", "4e", 0, 0.3564, 0.25], ["Hg", "4a", 0, 0, 0], ["Co", "4e", 0, 0.6832, 0.25], ["Cl", "4e", 0, 0.0917, 0.25], ["Cl", "8f", 0.1291, 0.2091, 0.622], ["Cl", "8f", 0.1746, 0.4276, 0.9502]], "relaxed_in": "r²SCAN+U+rVV10 (U = 2.3 eV on Co)", "starting_structure": "a calculated one from the Alexandria database"}, "ground_state": {"method": "r²SCAN+U+rVV10", "program": "dft", "energy_above_hull_meV_per_atom": 41, "magnetic_order": "antiferromagnetic"}, "notes_on_the_results": {"notes": ["Every transition is moved up by 0.78 eV, which makes the least direct gap 3.38 eV, as in HSE06. The band gap in HSE06 is 3.15 eV, and without phonons nothing is absorbed between the two.", "The transition across r²SCAN+U+rVV10's least direct gap is forbidden or nearly so: its Kane energy 2|p|²/m is under 0.01 eV. The first transition at that point whose mean Kane energy is 1 eV or more lies 0.45 eV higher.", "Some polarisation reaches 1 per μm at 3.52 eV, and at 3.65 eV all of them do, a spread of 0.12 eV. The first polarisation lies along b and the last perpendicular to the bc plane, 90° apart.", "Up to 10 eV, the mean ε₂, smoothed by 0.1 eV, has peaks of 1.9 at 4.7 eV, 1.9 at 6.2 eV and 2.2 at 7.7 eV.", "Sunlight (AM1.5G) offers 1.2 mA/cm² above the band gap of 3.15 eV, of which a film 500 nm thick on a mirror, with no reflection at its front, absorbs 0.4 by direct transitions. With only the radiative loss of a perfect absorber with that gap, a film's efficiency would be 1.0%."]}, "run_times": {"this_property": ["HSE06 single point with band energies (32 atoms, 8 k-points, bands at 5 k-points, spin-polarised): 2.4 min on 32 vCPUs (Intel Xeon).", "r²SCAN+U+rVV10 single point with independent-particle optics (32 atoms, 48 k-points, 24-point k-mesh for the optics, 335 bands, k·p interpolation between the k-points, spin-polarised): 4.9 min on 16 vCPUs (Intel Xeon).", "r²SCAN+U+rVV10 single point with independent-particle optics (32 atoms, 48 k-points, 1 k-point for the optics, 86 empty bands, spin-polarised): 2.8 min on 16 vCPUs (Intel Xeon).", "Together these used 3.4 vCPU-hours."]}}